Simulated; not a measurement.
{"title": "Ligand's removal by adsorbed hydrogen, on bare Ir(111): first HNMe₂ dissociates at a bond to H; and in this step the two parts join again and leave", "sort": "ligand's removal by adsorbed hydrogen", "process": "Steps of this sort occur in the reducing step of a metal's deposition. These molecules and this surface are one of many combinations that were calculated for comparison, and need not be a working process.", "equation": "NMe₂* + H* → HNMe₂", "notation": "A star marks what is bound to the surface.", "surface": "bare Ir(111), carrying the product of HNMe₂ → NMe₂* + H*", "molecules": ["HNMe₂, dimethylamine"], "series": [{"series": "on several surfaces: first HNMe₂ dissociates at a bond to H; and in this step the two parts join again and leave", "what_changes": "the surface", "here": "bare Ir(111)"}, {"series": "on bare Ir(111): first HL dissociates at a bond to H; and in this step the two parts join again and leave", "what_changes": "the ligand L", "here": "NMe₂"}], "method": {"slab": "The slab was cut from the bulk crystal, with 4 atomic layers. The lowest 2 are held at the bulk's places. The cell has r²SCAN+rVV10's own lattice constants. For this record DFT relaxed all but the 32 held atoms of the slab's 74 (Ir₆₄C₂H₇N), in a periodic cell of 10.84 by 10.84 Å at 120° (1.02 nm²) that is 22.5 Å high.", "dft": "Plane-wave PAW DFT in our DFT code, with a cutoff of 570 eV (around which the plane waves fade out), a 3×3 mesh of k-points shifted from Γ by 0.5 and 0.5 of a step, Gaussian smearing of 0.2 eV and a dipole correction. Each gas is one molecule in a box, at the same cutoff. Structures were converged on r²SCAN+rVV10's own forces, to 0.03 eV/Å unless a doubt says otherwise, by our optimiser, in which a learned potential only chooses the next point. Each energy is then a single point with a search for lower electronic states, magnetic ones included. The values in rev-vdW-DF2 and RPBE are such single points on r²SCAN+rVV10's structures, and not those methods' own minima or saddles. RPBE has no dispersion term, so can put a state that dispersion binds, as it does a large adsorbed molecule, far too high.", "search": "Paths were searched with the potential PET-MAD (PET-MAD-S 1.6, learned from r²SCAN without spin), with D3(BJ) added. From 1 choice of reacting atoms it relaxed 192 poses with the bonds half made, tried to climb from 4 of them to saddles, and drove the bonds from 20 other starts, and found 24 paths, repeats included. A second learned potential made 115 further searches for saddles. The path that is given began as the second potential's proposal. 2 of the lowest paths were then tried in DFT. The record gives one that runs downhill from the gas if there is one, and otherwise the lowest, preferring those without side reactions. Each saddle has a negative curvature in DFT, and was followed down on both sides. A lower path, or another reaction altogether, may exist.", "zero_point_terms": "They are harmonic, from the vibrations of 14 atoms at and around the reacting bonds, with all the others held. Each is for r²SCAN+rVV10's own states, and needn't suit a method whose value is between others.", "warnings": "The optimiser's points go through the program's interface for dynamics, which can warn of a trajectory's energy whenever the search jumps to an unrelated structure. A real change of electronic state at a given structure shows against its single point, and is then listed as a doubt."}, "known_errors": ["Too few measurements were found to check this sort of step. Against the barrier to H₂'s desorption from Cu(111), derived from experiments, r²SCAN+rVV10 was 0.10 eV too high (11% of its size). On the same structures the error was 0.01 eV (1%) in rev-vdW-DF2, 0.01 eV (1%) in RPBE.", "In 97 random steps of this kind, searched with one potential, a second search with twice the tries found a path more than 0.1 eV lower, or one with no barrier, in 16, where barriers averaged 0.9 eV. Three slower ones hadn't ended, and neither search can find a mechanism that wasn't among its routes.", "On our structures, mostly of non-metals, VASP's single points repeated 133 of r²SCAN+rVV10's barriers to 0.008 eV on average (1% of their mean size), and 159 reaction energies to 0.012 eV (1%). A finer k-mesh moved such values by under 0.01 eV on average (under 1%), and by 0.17 eV at most.", "Energies are electronic ones, extrapolated to no smearing, with no zero-point, thermal or entropy terms and no spin–orbit coupling. They hold for this slab and coverage, and the slab's size wasn't varied for this case."], "doubts": ["Some of these results are doubtful; see the notes after them."], "reacting_bonds": {"site_and_mechanism": "from neighbouring sites", "bonds_to_form": ["H71–N66"], "bonds_free_to_break_or_stay": ["H71–Ir51", "H71–Ir52", "H71–Ir56", "N66–Ir49", "N66–Ir52"]}, "outcome": "One saddle was found on the path. The path's largest rise is from the path's end to the products apart.", "values": [{"quantity": "barrier", "definition": "The energy of the saddle less that of the surface before the step. The path itself starts 0.26 eV above the latter, and no barrier between those two was calculated.", "eV": {"r²SCAN+rVV10": 0.75, "rev-vdW-DF2": 0.59, "RPBE": 0.46}, "agreement": "The slab's 2 methods with dispersion span 0.16 eV, or 21% of r²SCAN+rVV10's value.", "zero_point_term_to_add_eV": {"r²SCAN+rVV10": -0.03}}, {"quantity": "reverse barrier", "definition": "The energy of the saddle less that of the path's end.", "eV": {"r²SCAN+rVV10": 1.2, "rev-vdW-DF2": 1.1, "RPBE": 1.21}, "agreement": "The slab's 2 methods with dispersion span 0.10 eV, or 8% of r²SCAN+rVV10's value.", "zero_point_term_to_add_eV": {"r²SCAN+rVV10": -0.28}}, {"quantity": "largest rise", "definition": "Each method's own largest rise from one state to a later one, between the reactants and the products, among the states that it calculated. In r²SCAN+rVV10 it's from the path's end to the products apart.", "eV": {"r²SCAN+rVV10": 1.71, "rev-vdW-DF2": 1.46, "RPBE": 0.46}, "agreement": "The slab's 2 methods with dispersion span 0.25 eV, or 15% of r²SCAN+rVV10's value.", "zero_point_term_to_add_eV": {"r²SCAN+rVV10": -0.09}}, {"quantity": "reaction energy", "definition": "The energy of the products apart less that of the surface before the step. It's negative where the step releases energy. The surface after was relaxed from this path's end, and may not be in its lowest form.", "eV": {"r²SCAN+rVV10": 1.25, "rev-vdW-DF2": 0.94, "RPBE": -0.29}, "agreement": "The slab's 2 methods with dispersion agree on the sign, and span 0.31 eV, or 25% of r²SCAN+rVV10's value. RPBE, without dispersion, has the opposite sign to r²SCAN+rVV10.", "zero_point_term_to_add_eV": {"r²SCAN+rVV10": 0.15}}, {"quantity": "reaction energy before anything leaves", "definition": "The energy of the path's end less that of the surface before the step.", "eV": {"rev-vdW-DF2": -0.52, "RPBE": -0.75}, "zero_point_term_to_add_eV": {"r²SCAN+rVV10": 0.24}}, {"quantity": "desorption energy of what leaves", "definition": "The energy of the products apart less that of the path's end. It includes the surface's relaxation afterwards, and no barrier to it was searched for.", "eV": {"r²SCAN+rVV10": 1.71, "rev-vdW-DF2": 1.46, "RPBE": 0.46}, "agreement": "The slab's 2 methods with dispersion agree on the sign, and span 0.25 eV, or 15% of r²SCAN+rVV10's value. RPBE, without dispersion, has the same sign as r²SCAN+rVV10.", "zero_point_term_to_add_eV": {"r²SCAN+rVV10": -0.09}}], "rate_constants": {"about": "log₁₀ of rates in s⁻¹ over one saddle at one site, by harmonic transition-state theory. Each takes its method's energies, and r²SCAN+rVV10's quantum vibrations of the atoms that the zero-point terms cover, with those under 50 cm⁻¹ raised to that. The spread is that of the methods with dispersion. It isn't the whole error, since tunnelling, other paths, anharmonic motion and the other atoms' entropy are left out. None is given where a barrier is too low for the theory, or from a molecule that the method binds by under 3kT. They haven't been checked against measurements, and aren't rates of growth or etching.", "tables": [{"of": "From the surface before the step over the saddle. The products lie above this saddle, so the whole step can be far slower.", "rates": [{"celsius": 100, "log10_per_second": {"r²SCAN+rVV10": 3.4, "rev-vdW-DF2": 5.6, "RPBE": 7.3}, "spread_in_decades": 2.2}, {"celsius": 200, "log10_per_second": {"r²SCAN+rVV10": 5.5, "rev-vdW-DF2": 7.3, "RPBE": 8.6}, "spread_in_decades": 1.8}, {"celsius": 300, "log10_per_second": {"r²SCAN+rVV10": 6.9, "rev-vdW-DF2": 8.4, "RPBE": 9.4}, "spread_in_decades": 1.5}, {"celsius": 400, "log10_per_second": {"r²SCAN+rVV10": 7.9, "rev-vdW-DF2": 9.1, "RPBE": 10.0}, "spread_in_decades": 1.2}]}, {"of": "Backwards from the path's end over the saddle. The molecule can desorb instead, so this doesn't rank gases by how readily they react.", "rates": [{"celsius": 100, "log10_per_second": {"r²SCAN+rVV10": 0.2, "rev-vdW-DF2": 1.5, "RPBE": 0.1}, "spread_in_decades": 1.3}, {"celsius": 200, "log10_per_second": {"r²SCAN+rVV10": 3.0, "rev-vdW-DF2": 4.0, "RPBE": 2.9}, "spread_in_decades": 1.0}, {"celsius": 300, "log10_per_second": {"r²SCAN+rVV10": 4.8, "rev-vdW-DF2": 5.7, "RPBE": 4.7}, "spread_in_decades": 0.9}, {"celsius": 400, "log10_per_second": {"r²SCAN+rVV10": 6.1, "rev-vdW-DF2": 6.8, "RPBE": 6.0}, "spread_in_decades": 0.7}]}]}, "notes": ["A separate search over sites and conformers found no product of this equation alone that lies more than 0.05 eV below this path's."], "states": {"about": "All of these are r²SCAN+rVV10's, unless a key names another method. An atom's number is its place in the cell, and a bonded neighbour is any atom within about 1.3 times the sum of the covalent radii, which at a saddle can be a mere contact. Energies count from the surface before the step, with any arriving gas far away. An imaginary wavenumber is from DFT's curvature along a direction that the optimiser's model gave, so its size is a lower limit. Where a molecule has no bound empty level, its LUMO is a state of its box. A d band's centre is taken from 10 eV below the Fermi level to 5 eV above. The dipole is the whole cell's, and is positive where its positive end is on top.", "in_order": [{"state": "the surface before the step", "is": "a minimum", "energy_eV": 0.0, "lengths_Å": {"H71–N66": 2.97, "H71–Ir51": 1.91, "H71–Ir52": 1.85, "H71–Ir56": 1.91, "N66–Ir49": 2.11, "N66–Ir52": 2.13}, "bonded_neighbours_Å": {"Ir49": "N66 2.11, 9 Ir at 2.63 to 2.78", "Ir51": "H71 1.91, 9 Ir at 2.68 to 2.80", "Ir52": "H71 1.85, N66 2.13, 9 Ir at 2.63 to 2.83", "Ir56": "H71 1.91, 9 Ir at 2.66 to 2.81", "N66": "C67 1.47, C65 1.47, Ir49 2.11, Ir52 2.13", "H71": "Ir52 1.85, Ir51 1.91, Ir56 1.91"}, "bader_charges_e": {"Ir49": 0.13, "Ir51": -0.04, "Ir52": 0.17, "Ir56": -0.04, "N66": -0.98, "H71": -0.16}, "work_function_eV": 4.56, "d_band_centres_from_the_fermi_level_eV": {"Ir49": -2.49, "Ir51": -2.49, "Ir52": -2.58, "Ir56": -2.47}, "dipole_e_Å": 0.61}, {"state": "the path's start", "is": "a minimum", "energy_eV": 0.26, "lengths_Å": {"H71–N66": 2.88, "H71–Ir51": 3.23, "H71–Ir52": 3.15, "H71–Ir56": 1.59, "N66–Ir49": 3.45, "N66–Ir52": 1.93}}, {"state": "the saddle", "is": "a saddle", "energy_eV": 0.75, "lengths_Å": {"H71–N66": 1.64, "H71–Ir51": 2.92, "H71–Ir52": 2.42, "H71–Ir56": 1.69, "N66–Ir49": 3.64, "N66–Ir52": 2.03}, "angles_deg": {"Ir51–H71–N66": 90, "Ir52–H71–N66": 56, "Ir56–H71–N66": 137, "Ir49–N66–H71": 105, "Ir52–N66–H71": 82}, "imaginary_wavenumber_per_cm": 878, "bonded_neighbours_Å": {"Ir49": "9 Ir at 2.66 to 2.73", "Ir51": "9 Ir at 2.65 to 2.77", "Ir52": "N66 2.03, 9 Ir at 2.71 to 2.79", "Ir56": "H71 1.69, 9 Ir at 2.70 to 2.76", "N66": "C67 1.45, C65 1.45, Ir52 2.03", "H71": "Ir56 1.69"}, "bader_charges_e": {"Ir49": -0.08, "Ir51": -0.07, "Ir52": 0.23, "Ir56": -0.1, "N66": -0.99, "H71": 0.09}, "work_function_eV": 4.75, "dipole_e_Å": 0.51}, {"state": "the path's end", "is": "a minimum", "lengths_Å": {"H71–N66": 1.02, "H71–Ir51": 3.38, "H71–Ir52": 2.54, "H71–Ir56": 2.88, "N66–Ir49": 3.63, "N66–Ir52": 2.18}, "bonded_neighbours_Å": {"Ir49": "9 Ir at 2.66 to 2.73", "Ir51": "9 Ir at 2.67 to 2.74", "Ir52": "N66 2.18, 9 Ir at 2.73 to 2.76", "Ir56": "9 Ir at 2.67 to 2.74", "N66": "H71 1.02, C65 1.48, C67 1.48, Ir52 2.18", "H71": "N66 1.02"}, "bader_charges_e": {"Ir49": -0.08, "Ir51": -0.11, "Ir52": 0.12, "Ir56": -0.13, "N66": -1.01, "H71": 0.4}, "work_function_eV": 4.38, "dipole_e_Å": 0.72}, {"state": "the surface after the step", "is": "a minimum", "bonded_neighbours_Å": {"Ir49": "9 Ir at 2.68 to 2.71", "Ir51": "9 Ir at 2.68 to 2.71", "Ir52": "9 Ir at 2.68 to 2.71", "Ir56": "9 Ir at 2.68 to 2.71"}, "bader_charges_e": {"Ir49": -0.07, "Ir51": -0.07, "Ir52": -0.07, "Ir56": -0.07}, "work_function_eV": 5.63, "dipole_e_Å": 0.01}, {"state": "the leaving gas", "is": "a molecule of C₂H₇N", "lengths_Å": {"H71–N66": 1.01}, "bonded_neighbours_Å": {"N66": "H71 1.01, C67 1.45, C65 1.45", "H71": "N66 1.01"}, "bader_charges_e": {"N66": -1.03, "H71": 0.34}, "homo_lumo_gap_eV": {"r²SCAN+rVV10": 5.14}}]}, "structures": {"about": "Positions in Å of the reacting groups and the atoms that hold them, with the vacuum along +z. The slab is periodic in its plane, so two bonded atoms may be printed a cell apart. The minima and saddles are r²SCAN+rVV10's.", "the path's start": "Ir49 -0.02 6.29 12.56; Ir51 2.72 1.54 12.56; Ir52 1.34 3.93 12.77; Ir56 4.09 3.91 12.64; C65 1.34 2.68 15.43; N66 1.28 3.91 14.70; C67 1.33 5.14 15.45; H68 1.25 2.86 16.51; H69 0.53 2.00 15.11; H70 2.28 2.15 15.23; H71 4.13 3.93 14.23; H72 0.52 5.81 15.14; H73 2.27 5.68 15.26; H74 1.24 4.94 16.52", "the saddle": "Ir49 -0.02 6.28 12.56; Ir51 2.72 1.53 12.55; Ir52 1.34 3.92 12.72; Ir56 4.07 3.90 12.64; C65 1.57 2.71 15.47; N66 1.76 3.93 14.70; C67 1.61 5.15 15.46; H68 1.95 2.85 16.48; H69 0.51 2.43 15.51; H70 2.11 1.88 14.99; H71 3.30 3.91 14.14; H72 0.56 5.47 15.50; H73 2.17 5.96 14.97; H74 1.98 5.01 16.48", "the path's end": "Ir49 -0.01 6.28 12.56; Ir51 2.73 1.55 12.56; Ir52 1.35 3.92 12.69; Ir56 4.09 3.91 12.57; C65 0.97 2.71 15.55; N66 1.48 3.92 14.87; C67 0.96 5.13 15.55; H68 1.16 2.78 16.62; H69 -0.11 2.63 15.37; H70 1.46 1.83 15.14; H71 2.49 3.92 14.97; H72 -0.11 5.21 15.36; H73 1.46 6.01 15.15; H74 1.15 5.05 16.62"}, "notes_on_the_results": {"doubts": ["The single point of the path's start has a force of 0.17 eV/Å, where the run that made its structure had 0.01. That run had no spin, and the single point has moments."]}, "run_times": ["search for the lowest product with the learned potential PET-MAD and D3(BJ), 2 runs (74 atoms): 104 to 251 s each on 16 vCPUs (AMD EPYC).", "first guesses at the step's saddles with the learned potential PET-MAD and D3(BJ), 2 runs (74 atoms): 165 to 437 s each on 16 vCPUs (AMD EPYC).", "relaxations with a learned potential, and not DFT, 2 runs (64 to 74 atoms): 4 to 29 s each on one shared H100.", "checks of the proposed structures with the learned potential PET-MAD and D3(BJ), 3 runs (74 atoms): 11 to 80 s each on 8 vCPUs (AMD EPYC).", "r²SCAN+rVV10 relaxation in our DFT code, with the learned potential PET-MAD choosing the steps, 9 runs (64 to 74 atoms): 104 to 964 s each on 16 vCPUs (AMD EPYC, Intel Xeon).", "r²SCAN+rVV10 single point in our DFT code, with a search for lower electronic states, 12 runs (64 to 74 atoms): 474 to 1,825 s each on 16 vCPUs (AMD EPYC, Intel Xeon).", "r²SCAN+rVV10 relaxation of a molecule in our DFT code, with the learned potential PET-MAD choosing the steps, 3 runs (10 atoms): 23 to 40 s each on 8 vCPUs (AMD EPYC, Intel Xeon).", "r²SCAN+rVV10 single point of a molecule in our DFT code, with a search for lower electronic states, 3 runs (10 atoms): 21 to 86 s each on 8 vCPUs (AMD EPYC, Intel Xeon).", "search for the step's paths with the learned potential PET-MAD and D3(BJ) (74 atoms): 1,910 s on 16 vCPUs (AMD EPYC).", "searches for saddles and their ends with a learned potential, and not DFT, 3 runs (74 atoms): 5 to 116 s each on one shared H100.", "turning groups about their bonds, with no energies: 2 s on 4 vCPUs (AMD EPYC).", "r²SCAN+rVV10 search for saddles and their ends in our DFT code, with the learned potential PET-MAD choosing the steps (74 atoms): 5,568 s on 16 vCPUs (Intel Xeon).", "rev-vdW-DF2 single point of a molecule in our DFT code, with a search for lower electronic states (10 atoms): 23 s on 8 vCPUs (Intel Xeon).", "RPBE single point of a molecule in our DFT code, with a search for lower electronic states (10 atoms): 12 s on 8 vCPUs (Intel Xeon).", "rev-vdW-DF2 single point in our DFT code, with a search for lower electronic states (74 atoms): 307 s on 16 vCPUs (AMD EPYC).", "RPBE single point in our DFT code, with a search for lower electronic states (74 atoms): 525 s on 16 vCPUs (Intel Xeon).", "rev-vdW-DF2 single points on 3 structures in our DFT code, with a search for lower electronic states (74 atoms): 2,636 s on 16 vCPUs (Intel Xeon).", "RPBE single points on 3 structures in our DFT code, with a search for lower electronic states (74 atoms): 1,054 s on 16 vCPUs (AMD EPYC).", "r²SCAN+rVV10 force constants by finite differences in our DFT code, 4 runs (64 to 74 atoms): 1,534 to 5,061 s each on 16 vCPUs (AMD EPYC, Intel Xeon).", "r²SCAN+rVV10 force constants by finite differences in our DFT code (10 atoms): 297 s on 8 vCPUs (Intel Xeon)."]}